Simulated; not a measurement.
{"formula": "CaGaAl", "space_group": "Pnma", "property": "optical response and colour of a metal", "method": {"name": "r²SCAN", "program": "dft", "known_error": "In our tests on 21 metals, its reflectance near 633 nm missed the measured one by 4 percentage points in the median, but by 19 to 28 in copper, TiN and AuAl₂, and in an earlier test by 38 in VN."}, "notes": ["The spectrum is that of independent particles, without local fields or spin–orbit coupling. The free electrons' damping isn't calculated, but taken as 0.1 eV. The transitions between bands are smeared by 0.1 eV, and their lifetimes, which would smooth peaks and dips, are left out.", "A reflectance is a flat surface's at normal incidence, and the colour is that of its mirror reflection in daylight. They and ε are means over polarisations. The film is free-standing and has that mean ε, and the sunlight is AM1.5G. The sphere is far smaller than the wavelength, and a value for a range is a mean over photon energy.", "The lowest plasmon is taken as the first energy at which ε₁ rises through zero with an ε₂ under 2, or under 5 if that zero is sharp. The strongest peak of energy loss can lie far higher. Over 8 eV ε₁ often grazes zero, so the plasmon can be many eV wide, and another zero could have counted. Its energy hasn't been tested against measurement."], "values": {"unscreened_plasma_energy_of_free_electrons_eV": 2.87, "least_unscreened_plasma_energy_over_polarisations_eV": 2.09, "polarisation_of_plasmon_and_onset": "along b", "lowest_plasmon_eV": 13.19, "interband_onset_eV": null, "reflectance_percent": {"450 nm": 62, "550 nm": 58, "633 nm": 54, "650 nm": 53}, "permittivity_at_633_nm": {"ε1": 10, "ε2": 26}, "interband_ε2": {"0.5 eV": 30, "0.75 eV": 21, "1 eV": 31, "1.25 eV": 27, "1.5 eV": 26, "2 eV": 27, "3 eV": 20, "5 eV": 4.5}, "colour_CIELAB": {"L*": 81, "a*": -2, "b*": -4, "C*": 4}, "sunlight_absorbed_by_an_opaque_piece_percent": 43, "daylight_through_a_10_nm_film_percent": 14, "width_of_hyperbolic_range_eV": 0.0, "absorption_of_a_small_sphere_in_water_um2_per_um3": {"400 to 700 nm": 9.9, "700 to 1350 nm": 4.1}, "mean_interband_ε2_from_800_to_2500_nm": 27}, "structure": {"cell": {"a": 7.392, "b": 4.494, "c": 7.751}, "sites": [["Ca", "4c", 0.0056, 0.25, 0.1991], ["Ga", "4c", 0.2995, 0.25, 0.9056], ["Al", "4c", 0.1738, 0.25, 0.5829]], "relaxed_in": "r²SCAN", "starting_structure": "a calculated one from the Alexandria database"}, "ground_state": {"method": "r²SCAN", "program": "dft", "energy_above_hull_meV_per_atom": 0, "magnetic_order": "none"}, "notes_on_the_results": {"notes": ["The free electrons' plasma energy is 2.87 eV (2.1 along a, 3.3 along b and 3.1 along c). The plasmon is given for light polarised along b, where the crystal conducts best. That polarisation's ε₁ first rises through zero at 0.73 eV, but with an ε₂ of 22 that is too damped to count as a plasmon. The lowest zero that is sharp, or has little loss, is the plasmon at 13.19 eV.", "Up to 8 eV, the mean ε₂ of the transitions between bands has local peaks of 31 at 1.0 eV and 31 at 2.3 eV. For light polarised along b, the ε₂ of the transitions between bands is already over 1 at 0.3 eV, the lowest energy that is looked at, so no onset is given. A clear window, in which it stays under 1 just above the plasmon, is looked for only where the plasmon lies under 5 eV.", "At 633 nm, depending on the polarisation, it reflects 52% along a, 50% along b and 58% along c, a contrast of 8 points.", "The absorption of a small sphere of it in water has no strong, clear peak between 0.5 and 5 eV, but rises to 112 μm² per μm³ by 5 eV. The sphere's plasmon needs ε₁ near −3.5 and a small ε₂.", "From 0.3 eV, the lowest energy that is looked at, to 0.72 eV, ε₁ is negative for one polarisation and positive for another, and that is the widest of several such stretches. But to count as hyperbolic it has to be larger in size than ε₂ in both, and no such range is 0.05 eV wide. Within that stretch it comes nearest at 0.52 eV, where ε is 22 + 19i along a, −26 + 44i along b and 6.9 + 42i along c."]}, "run_times": {"this_property": ["r²SCAN single point with independent-particle optics (12 atoms, 224 k-points, 94 empty bands): 37 min on 4 vCPUs (AMD EPYC)."]}}